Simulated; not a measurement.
{"formula": "Ba2Pd(OH)6", "space_group": "P2_1/c", "property": "spin–orbit splittings at the band edges", "method": {"name": "r²SCAN with spin–orbit coupling", "program": "dft", "known_error": "In our tests on 11 semiconductors with no atom heavier than tellurium, r²SCAN's split-off energies were typically 5% under the measured ones (in Carrier and Wei, arXiv:cond-mat/0403409), while its gaps are usually too narrow, and its spin splittings have had only one test against measurement (Sakano et al., arXiv:1205.3005)."}, "notes": ["The bands, and so the gap, were made self-consistent with spin–orbit coupling, with no atom moved.", "The crystal has an inversion, which with time reversal keeps every level twofold, so no band's spins are split.", "Coordinates of k are in the reciprocal axes of the conventional cell.", "The remaining notes are on the crystal's structure and ground state.", "In our tests on compounds of Rh, Ir, Pd, Pt or Au with oxygen or a halogen, the gap in r²SCAN was typically 30 to 50% narrower than HSE06's, which may itself be too wide."], "structure": {"cell": {"a": 6.047, "b": 6.647, "c": 9.95, "beta": 123.28}, "sites": [["Ba", "4e", 0.2942, 0.072, 0.752], ["Pd", "2a", 0, 0, 0], ["O", "4e", 0.1369, 0.0359, 0.2362], ["O", "4e", 0.1763, 0.7263, 0.0384], ["O", "4e", 0.5082, 0.7381, 0.931], ["H", "4e", 0.2639, 0.5731, 0.7988], ["H", "4e", 0.2714, 0.7288, 0.9836], ["H", "4e", 0.3655, 0.1495, 0.4842]], "relaxed_in": "r²SCAN", "starting_structure": "a guess, made by putting other elements into another crystal's structure, and relaxing or resizing it with learned potentials"}, "values": {"r²SCAN_gap_without_the_coupling_eV": 2.65, "r²SCAN_gap_with_the_coupling_eV": 2.57, "valence_top_at": "zone-boundary point k = (0.5, 0, 0)", "conduction_bottom_at": "near k = (0, 0.25, 0)", "valence_spin_splitting_meV": 0, "valence_spin_splitting_coefficient_α_eV_Å": 0, "conduction_spin_splitting_meV": 0, "conduction_spin_splitting_coefficient_α_eV_Å": 0}, "ground_state": {"method": "r²SCAN", "program": "dft", "energy_above_hull_meV_per_atom": 0, "magnetic_order": "none"}, "notes_on_the_results": {"notes": ["Without the coupling, the valence edge at the zone-boundary point k = (0.5, 0, 0) has three levels within 59 meV. With it, the second pair of levels there lies 42 meV lower than the first, and the third 174 meV lower. The closest fit to one threefold level has a split-off energy of 145 meV. That doesn't count as a value, since without the coupling another level lies only 98 meV beyond them, and may be among those pairs.", "Without the coupling, the conduction edge isn't a threefold level that lies clear of the other bands, so it gets no split-off energy."]}, "run_times": {"this_property": ["r²SCAN+SOC single point with band energies (30 atoms, 36 k-points, with a search for the band edges over many further k-points): 28 s on 16 vCPUs (AMD EPYC)."]}}